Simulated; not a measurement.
{"formula": "Ba2MgAg6Al", "space_group": "R-3m", "property": "relaxed structure and formation energy", "method": {"name": "r²SCAN", "program": "dft", "known_error": "On alloys and other crystals with few anions or none in our tests, it missed measured formation enthalpies by 0.05 eV per atom and volumes by 1.5% on average. Its competing phases and elements may have used any of our builds. Put on one zero, their energies agreed within 0.13 meV per atom in nine of ten, but about one magnetic run in fifty ended in another state."}, "notes": ["A learned potential took the relaxation's first steps, and DFT finished it. No distortion of lower symmetry was looked for, except any that an order of spins or orbitals brings, so the crystal may be unstable against one.", "The hull is built from a list of measured and predicted phases of these elements, in the same method. Most of those were relaxed by a learned potential and then loosely by DFT, which in a few left the potential's cell as it was.", "In our tests the cohesive energies of 22 transition metals missed by 0.4 eV per atom on average, and a compound carries its elements' errors in proportion.", "The states at the Fermi level are averaged over about 0.1 eV.", "The formation energy is relative to bcc Ba, hcp Mg, fcc Ag and fcc Al.", "Our list of phases has no other structure of this formula, so none was compared."], "values": {"formation_energy_eV_per_atom": -0.174, "energy_above_hull_meV_per_atom": 89, "cohesive_energy_eV_per_atom": 2.83, "band_gap_eV": 0.0, "states_at_fermi_level_per_eV_per_atom": 0.48, "unenhanced_sommerfeld_coefficient_mJ_per_K2_per_mol_of_atoms": 1.13, "density_g_per_cm3": 6.21, "volume_Å3_per_atom": 26.0, "magnetic_order": "none", "dimensions_of_bonding": 3, "is_polar": false, "nearest_neighbours_Å": {"Ag–Al": 2.55, "Mg–Ag": 2.75, "Ba–Ag": 3.5}, "neighbours": {"Ba": "12 Ag (3 at 3.50, 6 at 3.76 and 3 at 3.90 Å), 1 Al at 3.94 Å, 3 Mg at 4.12 Å and 3 Ba at 4.38 Å", "Mg": "6 Ag at 2.75 Å and 6 Ba at 4.12 Å [icosahedron]", "Ag": "1 Al at 2.55 Å, 1 Mg at 2.75 Å, 4 Ag (2 at 2.82 and 2 at 2.96 Å) and 4 Ba (1 at 3.50, 2 at 3.76 and 1 at 3.90 Å)", "Al": "6 Ag at 2.55 Å and 2 Ba at 3.94 Å"}, "lowest_mixture_of_other_formulas": [{"formula": "BaAg2", "space_group": "P6/mmm", "share_of_atoms": 0.45, "formation_energy_eV_per_atom": -0.291, "structure_is_from": "the Materials Project"}, {"formula": "BaAg3Al2", "space_group": "Cmcm", "share_of_atoms": 0.3, "formation_energy_eV_per_atom": -0.292, "structure_is_from": "OQMD"}, {"formula": "MgAg", "space_group": "Pm-3m", "share_of_atoms": 0.14, "formation_energy_eV_per_atom": -0.211, "structure_is_from": "the Materials Project"}, {"formula": "Mg3Ag8", "space_group": "C2/m", "share_of_atoms": 0.11, "formation_energy_eV_per_atom": -0.133, "structure_is_from": "Alexandria"}], "energy_above_that_mixture_meV_per_atom": 89}, "structure": {"cell": {"a": 6.977, "c": 18.504}, "sites": [["Ba", "6c", 0, 0, 0.2871], ["Mg", "3a", 0, 0, 0], ["Ag", "18h", 0.1347, 0.8653, 0.1197], ["Al", "3b", 0, 0, 0.5]], "relaxed_in": "r²SCAN", "before_relaxation": {"source": "a calculated one from the Alexandria database", "space_group": "R-3m", "cell": {"a": 7.051, "c": 18.565}, "sites": [["Ba", "6c", 0, 0, 0.2864], ["Mg", "3a", 0, 0, 0], ["Ag", "18h", 0.1359, 0.8641, 0.1182], ["Al", "3b", 0, 0, 0.5]]}}, "notes_on_the_results": {"notes": ["The BaAg₂ in the mixture lies 7 meV per atom below a measured form, which is in space group Imma (COD 2009180).", "No lower state came from starting with parallel spins."]}, "run_times": {"relaxation_and_ground_state": ["The learned potential PET-MAD, first guess at the structure, which DFT may not use (10 atoms): 9 s on 4 vCPUs (AMD EPYC).", "r²SCAN single point, 5 runs (10 atoms): from 8 s (5×5×5 k-mesh, light settings) to 21 s (5×5×5 k-mesh, spin-polarised, light settings) on 4 vCPUs (Intel Xeon), summing to 78 s.", "r²SCAN relaxation (10 atoms, 162 k-points, 5 steps): 12 s on 16 vCPUs (Intel Xeon).", "r²SCAN single point with band energies (10 atoms, 6×6×6 k-mesh, bands at 111 k-points): 17 s on 16 vCPUs (Intel Xeon).", "Together these used 14 vCPU-minutes."]}}